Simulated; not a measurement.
{"formula": "Ca2HfO4", "space_group": "Pbam", "property": "point defect", "of": {"defect": "F on O's site", "site": ["O", "4h", 0.1378, 0.8065, 0.5]}, "method": {"name": "HSE06 supercell at one k-point, with the atoms held where r²SCAN left them after a search in PBEsol, and corrected for its size", "program": "VASP 6.6.1, with our DFT code for the band gap and the permittivities, and pydefect 0.10.1 for the correction", "known_error": "Twenty donors' levels were 0.13 eV from measured ones on average, but the eight deeper than 0.1 eV were 0.3 off and the worst 1.2."}, "notes": ["Charges from +1 to −1 were calculated, in a supercell of 84 atoms whose images lie 11.3 Å apart. There, at one mean-value k-point, away from Γ, VASP relaxed eleven defect structures with PBEsol, and then, with r²SCAN, the best at each charge that the defect held. A relaxation stops, often at its first step in the second functional, once it is predicted to gain under 4 meV more in the first or 8 meV in the second, and that gain is counted. One that runs out of steps may have up to 50 meV left. The size correction (after Kumagai and Oba) uses a static permittivity of 12 to 23 by axis. Of two sites it is on the one that is lowest at a charge of +1, by 0.15 eV in PBEsol. Its other charges were started only there, and on another site its levels may differ.", "Only the nearest neighbours are listed, so longer bonds may be left out.", "The remaining notes are on the crystal's structure and ground state.", "The gap in r²SCAN is typically 20 to 30% too narrow, by our tests."], "caution": "Some of these results are doubtful; see the notes after them.", "structure": {"cell": {"a": 5.709, "b": 9.847, "c": 3.263}, "sites": [["Ca", "4g", 0.0668, 0.3195, 0], ["Hf", "2b", 0, 0, 0.5], ["O", "4g", 0.2278, 0.0444, 0], ["O", "4h", 0.1378, 0.8065, 0.5]], "relaxed_in": "r²SCAN", "starting_structure": "a calculated one from the Materials Project"}, "values": {"host_band_gap_eV": 5.47, "stable_charges": [1, 0], "further_charges_may_be_stable": true, "transition_levels": [{"charges": "+1/0", "above_valence_band_eV": null, "below_conduction_band_eV": null}]}, "ground_state": {"method": "r²SCAN", "program": "our DFT code", "energy_above_hull_meV_per_atom": 3, "magnetic_order": "none"}, "notes_on_the_results": {"notes": ["VASP then ran HSE06 on two of the defect's structures and on the perfect cell, with the atoms held. Those are the states that were stable in r²SCAN or might become so, and the hybrid hasn't tested any other charge. The valence-band top is the perfect cell's highest level, moved by r²SCAN's step from its k-point to the true top, and the gap of 5.5 eV is HSE06's by our DFT code. These values leave out spin–orbit coupling, which hardly changes the ground state's gap.", "As the Fermi level rises through the gap, the defect's charge goes from +1 to 0. (+1/0) isn't settled: at a charge of 0, the study in r²SCAN, with self-interaction taken out, traps its electron, and the hybrid binds it less than that study does, and by under 0.6 eV if at all, on a structure from that study. It isn't known whether the defect can turn negative.", "Counting from the valence-band top, the study from r²SCAN's energies, in the same gap, has (+1/0) at 5.16 eV. That study's energy at a charge of 0 isn't plain r²SCAN's, whose self-interaction tends to spread a carrier. The trapped electron's energy is taken from its orbital, as calculated in the same structure without that carrier. Not all of that study's levels are settled.", "At a charge of +1, it has 1 Hf at 2.24 Å and 4 Ca at 2.43 Å, where O had 1 Hf at 2.06 Å and 4 Ca at 2.35 Å.", "With self-interaction taken out, the study in r²SCAN traps an electron 0.31 eV from the conduction-band bottom, at a charge of 0. Methods can differ by half an eV or more on such a carrier, even on one structure.", "At a charge of −1 the extra electrons spread widely from each of the search's usual starting structures that settled in PBEsol, whose conduction band lies too low. So four distorted starting structures were relaxed again at a k-point where that band lies 0.59 eV higher. None gave a settled structure with those electrons localised in the gap. A DX centre isn't ruled out.", "These further numbers aren't settled. A state at a charge of 0 isn't counted, since a carrier is bound less than in r²SCAN with its self-interaction taken out. If it is counted, then by HSE06's own states, at +1 and 0, (+1/0) lies 0.02 eV inside the conduction band.", "No starting structure put a second electron into the first one's distortion, so a state with two may lie lower than any here, which would deepen its level or add one.", "HSE06 often makes so wide a gap too narrow, by a few tenths of an eV or, in the widest, by over 2 eV, so levels may lie further from one edge or both than is given, and one just inside the true gap may be missed.", "The remaining notes are on the crystal's structure and ground state.", "Learned potentials relaxed some other structures of this formula and put them higher, and DFT didn't calculate them, so one may still be lower."]}, "run_times": {"this_property": ["Our DFT code, r²SCAN single point (14 atoms, 60 k-points): 6 s on 4 vCPUs (AMD EPYC).", "Our DFT code, HSE06 single point with band energies (14 atoms, 30 k-points, bands at 2 k-points): 39 s on 16 vCPUs (AMD EPYC).", "Our DFT code, r²SCAN single point with band energies (14 atoms, 135 k-points, bands at 4 k-points): 11 s on 4 vCPUs (AMD EPYC).", "Our DFT code, r²SCAN DFPT Γ-point phonons, permittivity and Born charges with their ground state (14 atoms, 60 k-points, further k-points of its own for the field's response): 1.9 min on 4 vCPUs (Intel Xeon 6975P-C).", "pydefect, finite-size charge corrections, 14 runs: 2 to 4 s each on 4 vCPUs, summing to 31 s.", "Its runs, timed or not, include those on the perfect crystal, and the semilocal search for the defect's structures."]}}